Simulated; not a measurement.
{"formula": "CrRh2", "space_group": "Cmcm", "property": "Bader charges", "method": {"name": "r²SCAN, with Bader's analysis of the density", "program": "our DFT code", "known_error": "In our tests on over 100 crystals, our DFT code's and VASP's mean charges of an element differed by 0.01 e in the median, and by about 0.3 e at most, in perchlorates, where our DFT code's match a calculation with all the electrons."}, "notes": ["Sites are numbered by element in the order of the structure's list, and are given only where an element's atoms differ by 0.05 e or more.", "A Bader charge is not an oxidation state: in a salt it's usually smaller, and in an alloy it also counts how the atoms share the space.", "Our own script averages the atoms' charges, and gives any maximum of the density on a bond between two like atoms of a non-metal or metalloid to those atoms.", "Electrons between the atoms, as in an electride, count as an atom's unless the density has a maximum there.", "The remaining notes are on the crystal's structure and ground state.", "r²SCAN puts the magnetic metals Cr, Fe and Co too low in energy beside many of their compounds, so one that has been made can seem unstable, most of all where that element is among its competing phases.", "r²SCAN can give a metal moments that are too large, or that the real one lacks, and can choose the wrong order.", "r²SCAN's large moments on Cr made several metals' volumes over 5% too large in our tests."], "structure": {"cell": {"a": 2.706, "b": 13.884, "c": 4.316}, "sites": [["Cr", "4c", 0, 0.1102, 0.25], ["Rh", "4c", 0, 0.4447, 0.25], ["Rh", "4c", 0, 0.7743, 0.25]], "relaxed_in": "r²SCAN", "starting_structure": "a calculated one from the Alexandria database"}, "values": {"mean_charges_e": {"Cr": 0.9, "Rh": -0.45}, "charges_of_unlike_sites_e": {"Rh1": -0.55, "Rh2": -0.35}, "mean_basin_volumes_Å3": {"Cr": 10.0, "Rh": 15.3}}, "ground_state": {"method": "r²SCAN", "program": "our DFT code", "energy_above_hull_meV_per_atom": 47, "magnetic_order": "antiferromagnetic"}, "run_times": {"this_property": ["Our DFT code, r²SCAN single point with Bader charges (12 atoms, 540 k-points, spin-polarised): 84 s on 16 vCPUs (Intel Xeon)."]}}